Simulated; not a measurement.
{"formula": "DyPtGe", "space_group": "Pnma", "property": "electric field gradients and quadrupole couplings", "method": {"name": "r²SCAN", "program": "our DFT code", "known_error": "These runs use's own PAW data, which differ from the ground state's."}, "notes": ["The gradients are for atoms at rest. Vzz is the tensor's principal value of largest size. A coupling is the size of eQVzz/h, for the isotope's tabulated quadrupole moment Q (Stone, IAEA, INDC(NDS)-0833, 2021).", "Spin–orbit coupling is left out, which can move the gradients at and beside Pt. In our tests it moved some heavy elements' by next to nothing, and Bi's in Bi₂Se₃ by over half.", "We haven't compared a gradient at Pt with measurement, so the known error doesn't cover it.", "In our tests on five metals of lanthanides with 4f in the core, each relaxed in both codes, our DFT code's and VASP's gradients at atoms other than the lanthanide and Pt differed by up to a quarter, and small ones and their asymmetries by more.", "Any hyperfine field from the 4f moments of Dy is left out.", "The remaining notes are on the crystal's structure and ground state.", "A real form can lie above another if it is made at high pressure or temperature. DFT can also misrank two forms, as r²SCAN puts rutile above anatase, and hcp Co above bcc.", "Dy is calculated as trivalent, with its 4f electrons held in the core, so their moment and levels are left out. Its PAW file is pslibrary's, regenerated with an added f projector that was set by agreement with VASP.", "The ground state's values with spin–orbit coupling are our DFT code's without it, plus the changes that VASP finds in r²SCAN, since our DFT code can't add it with our PAW files that hold 4f electrons in the core."], "caution": "Some of these results are doubtful; see the notes after them.", "structure": {"cell": {"a": 7.016, "b": 4.349, "c": 7.565}, "sites": [["Dy", "4c", -0.0032, 0.25, 0.2048], ["Pt", "4c", 0.205, 0.25, 0.5835], ["Ge", "4c", 0.3102, 0.25, 0.9112]], "relaxed_in": "r²SCAN", "starting_structure": "a measured one from the Crystallography Open Database"}, "values": {"sites": {"Dy": {"Vzz_1e21_V_per_m2": null}, "Pt": {"Vzz_1e21_V_per_m2": 15.0, "asymmetry": 0.27, "Vzz_axis": "along a (towards a neighbouring Ge)"}, "Ge": {"Vzz_1e21_V_per_m2": 7.01, "asymmetry": 0.12, "isotope": "73Ge", "quadrupole_coupling_size_MHz": 33.2, "highest_NQR_line_MHz": 5.53}}}, "ground_state": {"method": "r²SCAN", "program": "our DFT code", "energy_above_hull_meV_per_atom": 8, "magnetic_order_without_4f_moments": "none"}, "notes_on_the_results": {"notes": ["In 10²¹ V/m², Vzz comes out as +1.7 (asymmetry 0.10) at Dy. That isn't given as a value, since the 4f electrons are frozen as a round shell, which leaves out their own gradient.", "By Löwdin's projections in our DFT code, Pt's d orbitals hold 8.94 electrons, and dxy + dx²−y² − (dxz + dyz)/2 − dz² is −0.04, with z along the axis of Vzz. These counts move charge from anions to cations, so they compare only between sites with like neighbours, and to about 0.03 electron. A positive imbalance makes Vzz more positive, but uneven p orbitals, which aren't counted, often outweigh it.", "The gradient at Pt is what is left of large parts that cancel.", "At Ge, a coarser mesh of k-points may change the gradient by up to a quarter, or by 0.04 × 10²¹ V/m² where it is small.", "The remaining notes are on the crystal's structure and ground state.", "The crystal lies 8 meV per atom above another structure of this formula, one built by analogy with a form of DyPdGe, in space group Pmmn."]}, "run_times": {"this_property": ["Our DFT code, r²SCAN single point with electric field gradients (12 atoms, 840 k-points): 2.4 min on 4 vCPUs (Intel Xeon).", "Our DFT code, r²SCAN single point with electric field gradients on a coarser k-mesh as a check (12 atoms, 400 k-points): 32 s on 4 vCPUs (Intel Xeon).", "Our DFT code, r²SCAN single point (12 atoms, 400 k-points): 16 s on 16 vCPUs (AMD EPYC).", "Together these used 16 vCPU-minutes."]}}